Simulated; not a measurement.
{"formula": "Cu2ZnSiS4", "space_group": "I-42m", "property": "point defect", "of": {"defect": "Zn on Cu's site"}, "method": {"name": "HSE06 supercell at one k-point, with the atoms held where r²SCAN left them after a search in PBEsol, and corrected for its size", "program": "VASP 6.6.1, with our DFT code for the band gap and the permittivities, and pydefect 0.10.1 for the correction"}, "notes": ["Charges from +1 to −3 were calculated, in a supercell of 48 atoms whose images lie 9.8 Å apart. There, at one mean-value k-point, away from Γ, VASP relaxed 18 defect structures with PBEsol, and then, with r²SCAN, the best at each charge that the defect held. A relaxation stops, often at its first step in the second functional, once it is predicted to gain under 4 meV more in the first or 8 meV in the second, and that gain is counted. One that runs out of steps may have up to 50 meV left. The size correction (after Kumagai and Oba) uses a static permittivity of 8.4 to 9.4 by axis.", "Only the nearest neighbours are listed, so longer bonds may be left out.", "The remaining notes are on the crystal's structure and ground state.", "r²SCAN puts Cu's and Ag's filled d levels too high, so such a compound's gap is typically 0.6 to 1.1 eV too narrow, and can close."], "caution": "Some of these results are doubtful; see the notes after them.", "values": {"host_band_gap_eV": 2.54, "stable_charges": [1, 0], "further_charges_may_be_stable": true, "transition_levels": [{"charges": "+1/0", "above_valence_band_eV": null, "below_conduction_band_eV": null}]}, "structure": {"cell": {"a": 5.225, "c": 10.486}, "sites": [["Cu", "4d", 0, 0.5, 0.25], ["Zn", "2a", 0, 0, 0], ["Si", "2b", 0, 0, 0.5], ["S", "8i", 0.2333, 0.2333, 0.3772]], "relaxed_in": "r²SCAN", "starting_structure": "a calculated one from the Alexandria database"}, "ground_state": {"method": "r²SCAN", "program": "our DFT code", "energy_above_hull_meV_per_atom": 0, "magnetic_order": "none"}, "notes_on_the_results": {"notes": ["VASP then ran HSE06 on four of the defect's structures and on the perfect cell, with the atoms held. Those are the states that were stable in r²SCAN or might become so, and the hybrid hasn't tested any other charge. The valence-band top is the perfect cell's highest level, moved by r²SCAN's step from its k-point to the true top, and the gap of 2.5 eV is HSE06's by our DFT code.", "As the Fermi level rises through the gap, the defect's charge goes from +1 to 0. (+1/0) isn't settled: at a charge of 0, the search for a trapped electron found only one that has at most a quarter of its orbital on any one atom, and whose depth this method can't give. It isn't known whether the defect can turn negative.", "Counting from the valence-band top, the study from r²SCAN's energies, in the same gap, has (+1/0) not settled; (0/−1) not settled. Not all of that study's levels are settled.", "At a charge of +1, it has 4 S at 2.33 Å, where Cu had 4 S at 2.28 Å.", "At a charge of −3 at least one starting structure didn't settle, or rearranged the whole cell, and is left out.", "These further numbers aren't settled. Another state at a charge of 0 isn't counted, since a carrier has a wide orbital, which in so small a cell gains too much by exchange with itself. If it is counted, then by HSE06's own states, at +1, 0 and −1, (+1/0) lies 0.30 eV inside the conduction band. The energy of an electron in a wide orbital depends on the cell. At its one k-point, the perfect crystal's lowest empty level lies 0.74 eV above the conduction-band bottom, and the electron gains up to 0.15 eV by exchange with itself.", "HSE06 often makes so wide a gap too narrow, by a few tenths of an eV or, in the widest, by over 2 eV, so levels may lie further from one edge or both than is given, and one just inside the true gap may be missed.", "Another form of this crystal is 4 meV per atom lower, so this one may be unstable to a distortion that this supercell can't hold."], "on_the_method": {"known_error": "This sort of defect wasn't checked systematically, but donors' levels deeper than 0.1 eV were 0.3 eV from measured ones on average, and anion vacancies' 0.5 eV."}}, "run_times": {"this_property": ["Our DFT code, r²SCAN single point (8 atoms, 75 k-points): 6 s on 4 vCPUs (AMD EPYC).", "Our DFT code, HSE06 single point with band energies (8 atoms, 75 k-points, bands at 3 k-points): 46 s on 16 vCPUs (AMD EPYC).", "Our DFT code, r²SCAN single point with band energies (8 atoms, 147 k-points, bands at 4 k-points): 6 s on 4 vCPUs (AMD EPYC).", "Our DFT code, r²SCAN DFPT Γ-point phonons, permittivity and Born charges with their ground state (8 atoms, 5×5×5 k-mesh, further k-points of its own for the field's response): 24 s on 16 vCPUs (AMD EPYC).", "pydefect, finite-size charge corrections, 29 runs: 2 to 3 s each on 4 vCPUs, summing to 61 s.", "Its runs, timed or not, include those on the perfect crystal, and the semilocal search for the defect's structures."]}}